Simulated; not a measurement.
{"formula": "Ca2Zn16Al", "space_group": "R3m", "property": "orbital make-up of the electronic states", "method": {"name": "r²SCAN, with Löwdin's projections of the states", "program": "our DFT code", "known_error": "In our tests on 61 crystals, our DFT code and VASP agreed within 0.05 eV on a centre and 1 point on a share nine times in ten, but another choice of orbitals often changes a share by 10 to 60% of itself, and typically moves a centre by 0.1 eV, or by 0.3 for an early metal's d and 0.7 for a metal's p."}, "notes": ["Our DFT code projects the states on free atoms' orbitals, made orthogonal by Löwdin's method, and our own script averages over energy, so counts and shares are approximate.", "A shell's centre is the mean energy of the middle 80% of its filled states, over all its element's atoms, and its marks are the means around their 10% and 90% points. Its count includes its share of the bonds, so a formally empty shell has one too.", "In our tests against measurement (in arXiv:1505.05245 and arXiv:2007.11150), r²SCAN put the d states of Zn and Cd 1.6 to 3.2 eV too high.", "Energies are from the Fermi level, and states are counted down to −17 eV. A shell may have gaps between its marks, so its centre is a mean and needn't be a level. Weight in a distant band can pull a mark far out, and the centre too.", "Densities of states are of both spins, and are converged to about 5%, except beside narrow peaks and in dips. Those at the Fermi level are averaged over about 0.1 eV, so beside a steep edge they take in its tail.", "The empty d shell of Ca is projected on for the shares, and not for the counts.", "The d shell of Ca is wide enough to take in part of the neighbours' states, so its weight at the Fermi level can be too high."], "caution": "Some of these results are doubtful; see the notes after them.", "structure": {"cell": {"a": 8.944, "c": 13.058}, "sites": [["Ca", "3a", 0, 0, 0], ["Ca", "3a", 0, 0, 0.3225], ["Zn", "3a", 0, 0, 0.5595], ["Zn", "9b", 0.1633, 0.8367, 0.1487], ["Zn", "9b", 0.1657, 0.8343, 0.4941], ["Zn", "9b", 0.1701, 0.8299, 0.8401], ["Zn", "18c", 0, 0.2962, 0.6607], ["Al", "3a", 0, 0, 0.7574]], "relaxed_in": "r²SCAN", "starting_structure": "a calculated one from the Materials Project"}, "values": {"filled_shells": {"Zn 3d": {"electrons_per_atom": 10.0, "centre_eV": -7.78, "lower_mark_eV": -8.5, "upper_mark_eV": -7.2}, "Al 3p": {"electrons_per_atom": 3.6, "centre_eV": -3.61, "lower_mark_eV": -8.5, "upper_mark_eV": -0.7}}, "states_at_the_fermi_level_per_eV_per_atom": 0.23, "mean_states_per_eV_per_atom_in_ranges_from_the_fermi_level": {"−1.5 to 0 eV": 0.31, "−0.3 to 0 eV": 0.27, "0 to 0.3 eV": 0.24, "0 to 1.5 eV": 0.22}, "shares_at_the_fermi_level_percent": {"Ca 3d": 22, "Al 3p": 8, "Zn 3d": 2, "the rest": 67}, "states_at_the_fermi_level_per_eV_per_atom_of_its_element": {"Ca 3d": 0.49, "Zn 3d": 0.006, "Al 3p": 0.35}}, "ground_state": {"method": "r²SCAN", "program": "our DFT code", "energy_above_hull_meV_per_atom": 16, "magnetic_order": "none"}, "notes_on_the_results": {"notes": ["Within 1.5 eV of the Fermi level the density of states, per eV and atom and averaged over about 0.1 eV, is highest (0.37) at −0.80 eV. Within 1.5 eV of the Fermi level it is lowest (0.16) at +0.85 eV.", "The rest of the states lies in shells that aren't named, such as most elements' outer s, or in no orbital, as between the atoms. At the Fermi level it is so large that the named shells are a poor description. Most metals' empty p shells aren't projected on, so their neighbours' counts and shares take in part of that weight."]}, "run_times": {"this_property": ["Our DFT code, r²SCAN single point with density of states, 2 runs (19 atoms, 6×6×6 k-mesh, 10×10×10 k-mesh for the density of states): 69 to 75 s each on 16 vCPUs (AMD EPYC).", "Of these, the runs added for the analysis of the shells (methods run: r²SCAN) used 18 vCPU-minutes.", "Of these, the runs added for the analysis of the Fermi level (methods run: r²SCAN) used 20 vCPU-minutes.", "A calculation may also rest on runs that weren't added for it."]}}